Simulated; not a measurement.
{"formula": "K2LiAlP2", "space_group": "Ibam", "property": "point defect", "of": {"defect": "Tm on Li's site"}, "method": {"name": "r²SCAN supercell at one k-point, searched from several starting structures in PBEsol, corrected for its size, and set against HSE06's band edges, with the 4f electrons of Tm held in the core, as many as Tm³⁺ has", "program": "VASP 6.6.1, with our DFT code for the band edges and the permittivity, and pydefect 0.10.1 for the correction", "known_error": "This sort of defect wasn't checked systematically, but donors' levels deeper than 0.1 eV were 0.4 eV from measured ones on average, and anion vacancies' 0.6 eV; any level at which the 4f shell of Tm gains or loses an electron is missing, and so is any charge that needs one; formation energies were 0.5 eV off for Schottky and Frenkel pairs, nearly all in halides, and a like calculation of neutral oxygen vacancies was 0.8 eV off."}, "notes": ["Charges from +2 to −4 were calculated, in a supercell of 60 atoms whose images lie 12.1 Å apart. There, at one mean-value k-point, away from Γ, VASP relaxed 30 defect structures with PBEsol, and then, with r²SCAN, the best at each charge that the defect held. A relaxation stops, often at its first step in the second functional, once it is predicted to gain under 4 meV more in the first or 8 meV in the second, and that gain is counted. One that runs out of steps may have up to 50 meV left. The size correction (after Kumagai and Oba) uses a static permittivity of 8.3 to 11.1 by axis.", "The remaining notes are on the crystal's structure and ground state.", "The gap in r²SCAN is typically 20 to 30% too narrow, by our tests."], "caution": "Some of these results are doubtful; see the notes after them.", "structure": {"cell": {"a": 6.145, "b": 14.741, "c": 6.092}, "sites": [["K", "8j", 0.2265, 0.1741, 0], ["Li", "4a", 0, 0, 0.25], ["Al", "4b", 0.5, 0, 0.25], ["P", "8j", 0.2207, 0.4114, 0]], "relaxed_in": "r²SCAN", "starting_structure": "a calculated one from the Materials Project"}, "values": {"host_band_gap_eV": 2.64, "stable_charges": [2, 1, 0], "transition_levels": [{"charges": "+2/+1", "above_valence_band_eV": 1.62, "below_conduction_band_eV": 1.03}, {"charges": "+1/0", "above_valence_band_eV": 2.35, "below_conduction_band_eV": 0.29}], "formation_energy_with_fermi_level_at_valence_band_top_eV": {"+2": -0.97, "+1": 0.65, "0": 3.0, "-1": 5.88, "-2": 9.07}, "formation_energy_with_fermi_level_in_mid_gap_eV": 1.67, "growth_for_these_energies": {"favours_the_defect": "most", "chemical_potentials_from_elements_at_0_K_eV": {"Tm": -1.8, "Li": -0.84}, "in_equilibrium_with": ["elemental K", "solid K₃Al₂P₃ (structure by analogy)", "solid K₂Al₃ (structure by analogy)", "solid TmP from the Materials Project"]}, "unpaired_electrons_outside_4f_shells": {"+2": 0, "+1": 1, "0": null}, "capture_of_a_carrier": {"charge_before": 1, "captures": "hole", "zero_phonon_line_eV": 1.62, "relaxation_energy_eV": 0.18, "mean_phonon_energy_meV": null, "huang_rhys_factor": null, "classical_barrier_to_nonradiative_capture_eV": null, "emission_peak_if_radiative_eV": 1.44, "emission_width_at_300_K_eV": 0.23}}, "ground_state": {"method": "r²SCAN", "program": "our DFT code", "energy_above_hull_meV_per_atom": 0, "magnetic_order": "none"}, "notes_on_the_results": {"notes": ["Aligned by the mean electrostatic potential, HSE06's valence-band top lies 0.31 eV below r²SCAN's, and its conduction-band bottom 0.05 eV above r²SCAN's, whose gap is 2.28 eV with the supercell's settings. Unless it is said below, a deep level stays put while those edges move, so its depth changes by that edge's shift.", "No negative state was found to be stable in the gap (though the crossing (0/−1) lies only 0.23 eV inside the conduction band).", "At a charge of +2, it has 4 P at 2.64 Å, 2 Al at 3.16 Å and 2 Li at 3.18 Å, where Li had 4 P at 2.64 Å, 2 Li at 3.05 Å and 2 Al at 3.07 Å. At a charge of +1, with one unpaired electron and 53% of the atoms' spin on one Tm, it has 4 P at 2.66 Å, 2 Al at 3.15 Å and 2 Li at 3.19 Å, where Li had 4 P at 2.64 Å, 2 Li at 3.05 Å and 2 Al at 3.07 Å. At a charge of 0, it has 4 P at 2.65 to 2.68 Å, 2 Al at 3.12 Å and 2 Li at 3.20 Å, where Li had 4 P at 2.64 Å, 2 Li at 3.05 Å and 2 Al at 3.07 Å.", "At a charge of +1 the defect can capture a hole from the valence-band top, which frees 1.62 eV. The atoms then move, by 0.9 amu^½ Å in mass-weighted distance, and give 0.18 eV to phonons, so the emission peaks at 1.44 eV. Of that relaxation, 0.11 eV is the correction for the cell's size, mostly for the ions' polarisation beyond it. The motion and its forces are only those within the cell. They relax too little within the cell for the phonons' energy to be told from noise, but by a classical estimate the band is 0.23 eV wide at half its height at 300 K. As it came, that energy is 40 meV, for a Huang–Rhys factor of 4.5, which is only for information. The two states' parabolas cross 2.9 eV up, which is the classical barrier to capture without light. Any error in HSE06's gap passes into these energies. This isn't the light of a transition within Tm's own d or f shells, which wasn't calculated. With so little relaxation the barrier can't be told from noise either. In our tests in GaN, this method's emission peaks were 0.15 to 0.9 eV too low.", "The spin isn't settled, since with two unpaired electrons the charge of 0 lies only about 0.10 eV higher than with none. The 4f electrons of Tm are held in the core, so any band edge, level or trapping that they would bring is left out.", "With the Fermi level at the valence-band top, the formation energy is 12.50 eV at a charge of −3. By these runs that charge is never stable, and in a larger cell the defect may not keep it.", "With the Fermi level less than 0.48 eV above the valence-band top its energy is below zero, so it would form until it had pushed the Fermi level back.", "At a charge of −1 and −2, where it isn't stable, the last carriers may be the band's own, which only so small a cell holds near the defect. Each charge's spin was chosen at a k-point that splits degenerate levels, and in PBEsol unless another came close there, so a higher one may be the true one. Only the nearest neighbours are listed, so longer bonds may be left out. HSE06 often makes so wide a gap too narrow, by a few tenths of an eV or, in the widest, by over 2 eV, so levels may lie further from one edge or both than is given, and one just inside the true gap may be missed. The edges' error also passes into the formation energies of charged states, and of those with a shallow or localised carrier."]}, "run_times": {"this_property": ["Our DFT code, r²SCAN single point (12 atoms, 32 k-points): 4 s on 4 vCPUs (AMD EPYC).", "Our DFT code, HSE06 single point with band energies (12 atoms, 32 k-points, bands at 8 k-points): 2.7 min on 16 vCPUs (Intel Xeon).", "Our DFT code, r²SCAN single point with band energies (12 atoms, 64 k-points, bands at 4 k-points): 10 s on 4 vCPUs (Intel Xeon).", "Our DFT code, r²SCAN DFPT Γ-point phonons, permittivity and Born charges with their ground state (12 atoms, 64 k-points, further k-points of its own for the field's response): 33 s on 4 vCPUs (AMD EPYC).", "pydefect, finite-size charge corrections, 35 runs: 1 to 3 s each on 4 vCPUs, summing to 83 s.", "Its runs, timed or not, include those on the perfect crystal, and any on an element, but not those behind its hull of competing phases."]}}